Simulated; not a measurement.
{"formula": "ScCoGe", "space_group": "P4/nmm", "property": "orbital make-up of the electronic states", "method": {"name": "r²SCAN, with Löwdin's projections of the states", "program": "our DFT code", "known_error": "In our tests on 61 crystals, our DFT code and VASP agreed within 0.05 eV on a centre and 1 point on a share nine times in ten, but another choice of orbitals often changes a share by 10 to 60% of itself, and typically moves a centre by 0.1 eV, or by 0.3 for an early metal's d and 0.7 for a metal's p."}, "notes": ["Our DFT code projects the states on free atoms' orbitals, made orthogonal by Löwdin's method, and our own script averages over energy, so counts and shares are approximate.", "A shell's centre is the mean energy of the middle 80% of its filled states, over all its element's atoms, and its marks are the means around their 10% and 90% points. Its count includes its share of the bonds, so a formally empty shell has one too.", "Energies are from the Fermi level, and states are counted down to −12 eV, or −17 for Sc 3d, Ge 4s and Ge 4p. A shell may have gaps between its marks, so its centre is a mean and needn't be a level. Weight in a distant band can pull a mark far out, and the centre too.", "Densities of states are of both spins, and are converged to about 5%, except beside narrow peaks and in dips. Those at the Fermi level are averaged over about 0.1 eV, so beside a steep edge they take in its tail.", "The rest of the states lies in shells that aren't named, such as most elements' outer s, or in no orbital, as between the atoms. Most metals' empty p shells aren't projected on, so their neighbours' counts and shares take in part of that weight.", "The d shell of Sc is wide enough to take in part of the neighbours' states, so its weight in the filled states and at the Fermi level can be too high.", "The remaining notes are on the crystal's structure and ground state.", "r²SCAN puts the magnetic metals Cr, Fe and Co too low in energy beside many of their compounds, so one that has been made can seem unstable, most of all where that element is among its competing phases.", "r²SCAN can give a metal moments that are too large, or that the real one lacks, and can choose the wrong order."], "caution": "The crystal's structure or ground state is in some doubt; see the notes after the results.", "values": {"filled_shells": {"Sc 3d": {"electrons_per_atom": 1.9, "centre_eV": -2.06, "lower_mark_eV": -6.2, "upper_mark_eV": -0.3}, "Co 3d": {"electrons_per_atom": 7.9, "centre_eV": -2.14, "lower_mark_eV": -3.8, "upper_mark_eV": -0.9}, "Ge 4s": {"electrons_per_atom": 1.4, "centre_eV": -9.28, "lower_mark_eV": -10.4, "upper_mark_eV": -5.9}, "Ge 4p": {"electrons_per_atom": 3.3, "centre_eV": -3.24, "lower_mark_eV": -5.1, "upper_mark_eV": -1.0}}, "states_at_the_fermi_level_per_eV_per_atom": 0.35, "mean_states_per_eV_per_atom_in_ranges_from_the_fermi_level": {"−1.5 to 0 eV": 0.89, "−0.3 to 0 eV": 0.43, "0 to 0.3 eV": 0.4, "0 to 1.5 eV": 0.61}, "shares_at_the_fermi_level_percent": {"Sc 3d": 48, "Co 3d": 25, "Ge 4p": 18, "Ge 4s": 1, "the rest": 9}, "states_at_the_fermi_level_per_eV_per_atom_of_its_element": {"Sc 3d": 0.5, "Co 3d": 0.26, "Ge 4s": 0.008, "Ge 4p": 0.19}}, "structure": {"origin_choice": 2, "cell": {"a": 3.889, "c": 6.328}, "sites": [["Sc", "2c", 0.25, 0.25, 0.3074], ["Co", "2a", 0.75, 0.25, 0], ["Ge", "2c", 0.25, 0.25, 0.7721]], "relaxed_in": "r²SCAN", "starting_structure": "a calculated one from the Alexandria database"}, "ground_state": {"method": "r²SCAN", "program": "our DFT code", "energy_above_hull_meV_per_atom": 39, "magnetic_order": "antiferromagnetic"}, "notes_on_the_results": {"notes": ["Within 1.5 eV of the Fermi level the density of states, per eV and atom and averaged over about 0.1 eV, is highest (1.72) at −1.15 eV. It stays above half of that from −1.68 to −0.83 eV, which reaches beyond those 1.5 eV. Within 1.5 eV of the Fermi level it is lowest (0.32) at +0.05 eV.", "The remaining notes are on the crystal's structure and ground state.", "The crystal lies 39 meV per atom above another structure of this formula, one from the Materials Project in space group Pnma."]}, "run_times": {"this_property": ["Our DFT code, r²SCAN single point with density of states (6 atoms, 486 k-points, 3,179-point k-mesh for the density of states, spin-polarised): 59 s on 16 vCPUs (Intel Xeon)."]}}